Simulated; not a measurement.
{"formula": "Ca3Cu3(PO4)4", "space_group": "P2_1/c", "property": "refractive index and optical absorption", "method": {"name": "r²SCAN by independent particles, moved to HSE06's gap, without excitons, local fields, phonons or spin–orbit coupling", "program": "dft", "known_error": "We have no test on magnets, and in our tests on 54 other crystals with direct gaps over 1.2 eV, it missed the refractive index measured below the gap by 3% on average."}, "notes": ["The onsets share the error of HSE06's gap. In our tests on nine magnetic oxides of copper, HSE06's gap was always wider than the measured one, by 1.4 eV on average.", "Coordinates of k are in the reciprocal axes of the conventional cell.", "The remaining notes are on the crystal's structure and ground state.", "r²SCAN can choose the wrong magnetic order, or give one to a crystal that really has none."], "caution": "Some of these results are doubtful; see the notes after them.", "structure": {"cell": {"a": 8.914, "b": 4.893, "c": 16.543, "beta": 118.17}, "sites": [["Ca", "2a", 0, 0, 0], ["Ca", "4e", 0.3039, 0.0366, 0.2653], ["Cu", "2d", 0.5, 0, 0.5], ["Cu", "4e", 0.2049, 0.5288, 0.3803], ["P", "4e", 0.0359, 0.5167, 0.16], ["P", "4e", 0.4375, 0.51, 0.5938], ["O", "4e", 0.0327, 0.6717, 0.6433], ["O", "4e", 0.0925, 0.1435, 0.601], ["O", "4e", 0.1399, 0.5728, 0.8518], ["O", "4e", 0.1767, 0.0364, 0.7608], ["O", "4e", 0.2641, 0.5569, 0.5089], ["O", "4e", 0.4276, 0.1911, 0.9183], ["O", "4e", 0.4364, 0.599, 0.6808], ["O", "4e", 0.5025, 0.7098, 0.8998]], "relaxed_in": "r²SCAN", "starting_structure": "a measured one from the Crystallography Open Database"}, "values": {"refractive_index_at_long_wavelengths": 1.69, "electronic_permittivity": 2.86, "refractive_index_at_589_nm": 1.72, "refractive_index_at_589_nm_by_polarisation": {"at 12° from a": 1.66, "along b": 1.72, "at 16° from c": 1.76}, "birefringence_at_long_wavelengths": 0.089, "birefringence_at_589_nm": 0.103, "abbe_number": 35, "onset_of_direct_absorption_at_1_per_μm_eV": 3.99, "onset_above_band_gap_eV": 0.11, "onset_of_direct_absorption_at_10_per_μm_eV": 4.35, "direct_absorption_at_589_nm_per_μm": 0, "efficiency_of_an_ideal_solar_cell_0.5_μm_thick_by_direct_absorption_percent": 0.0}, "ground_state": {"method": "r²SCAN", "program": "dft", "energy_above_hull_meV_per_atom": 0, "magnetic_order": "ferrimagnetic", "kind_of_order_is_decided_in_this_method": false}, "notes_on_the_results": {"notes": ["Every transition is moved up by 2.52 eV, which makes the least direct gap 3.99 eV, as in HSE06. The band gap in HSE06 is 3.88 eV, and without phonons nothing is absorbed between the two.", "The transition across r²SCAN's least direct gap, at the zone-boundary point k = (0, 0.5, 0), is weak: its Kane energy 2|p|²/m is 0.06 eV, as a mean over polarisations. Several states lie at each end, and the Kane energy is summed over those at one end. No transition at that point up to 3.0 eV higher has a mean Kane energy of 1 eV.", "Some polarisation reaches 1 per μm at 3.99 eV, and at 4.28 eV all of them do, a spread of 0.30 eV. The first polarisation lies along b and the last at 10° from c, 90° apart.", "Up to 11 eV, the mean ε₂, smoothed, has peaks of 0.72 at 4.3 eV, 1.5 at 5.1 eV and 0.61 at 7.0 eV.", "The shift exceeds the gap that it corrects, so the strength of the absorption near the edge is uncertain. Where that absorption is strong, the index is uncertain too, even at long wavelengths. In a magnet one shift for all transitions is crude, and those within an ion's own shell, which colour many such crystals, are missing. Local fields, which are strong in a molecule or a molecular ion, would lower the index most along its bonds, and can halve the birefringence.", "The remaining notes are on the crystal's structure and ground state.", "The magnetic order is undecided, since the lowest states are too close to rank with confidence.", "Without a U, the gap in r²SCAN of a compound with moments on an open d shell can be several times too narrow."]}, "run_times": {"this_property": ["HSE06 single point with band energies (52 atoms, 18 k-points, bands at 8 k-points, spin-polarised): 2.3 min on 32 vCPUs (AMD EPYC).", "r²SCAN single point with independent-particle optics, 2 runs (52 atoms, 80 k-points, spin-polarised): 2.9 min (1 k-point for the optics, 95 empty bands) and 30 min (172 empty bands) on 16 vCPUs (AMD EPYC).", "Together these used 10 vCPU-hours."]}}